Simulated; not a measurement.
{"formula": "Tl2Cd(CO3)2", "space_group": "R-3m", "property": "spin–orbit splittings at the band edges", "method": {"name": "r²SCAN with spin–orbit coupling", "program": "dft", "known_error": "In our tests on 11 semiconductors with no atom heavier than tellurium, r²SCAN's split-off energies were typically 5% under the measured ones (in Carrier and Wei, arXiv:cond-mat/0403409), while its gaps are usually too narrow, and its spin splittings have had only one test against measurement (Sakano et al., arXiv:1205.3005)."}, "notes": ["The bands, and so the gap, were made self-consistent with spin–orbit coupling, with no atom moved.", "The crystal has an inversion, which with time reversal keeps every level twofold, so no band's spins are split.", "The remaining notes are on the crystal's structure and ground state.", "The gap in r²SCAN+rVV10 is typically 20 to 30% too narrow, by our tests."], "caution": "The crystal's structure or ground state is in some doubt; see the notes after the results.", "values": {"r²SCAN_gap_without_the_coupling_eV": 3.59, "r²SCAN_gap_with_the_coupling_eV": 3.54, "valence_top_at": "Γ", "conduction_bottom_at": "Γ", "valence_spin_splitting_meV": 0, "valence_spin_splitting_coefficient_α_eV_Å": 0, "conduction_spin_splitting_meV": 0, "conduction_spin_splitting_coefficient_α_eV_Å": 0}, "structure": {"cell": {"a": 5.354, "c": 18.964}, "sites": [["Tl", "6c", 0, 0, 0.2096], ["Cd", "3a", 0, 0, 0], ["C", "6c", 0, 0, 0.4041], ["O", "18h", 0.1388, 0.8612, 0.5941]], "relaxed_in": "r²SCAN+rVV10", "starting_structure": "a calculated one from the Alexandria database"}, "ground_state": {"method": "r²SCAN+rVV10", "program": "dft", "energy_above_hull_meV_per_atom": 28, "magnetic_order": "none"}, "notes_on_the_results": {"notes": ["Without the coupling, neither edge is a threefold level that lies clear of the other bands, so no split-off energy is given.", "The remaining notes are on the crystal's structure and ground state.", "The crystal's strongest bonds, judged by their lengths, formed layers before its relaxation, and now form a three-dimensional network."]}, "run_times": {"this_property": ["r²SCAN single point, 2 runs (11 atoms): 6 s (108 k-points) and 7 s (245 k-points) on 4 vCPUs (Intel Xeon).", "r²SCAN single point with band energies, 2 runs (11 atoms, 108 k-points): 6 s (bands at 3 k-points) and 9 s (bands at 50 k-points) on 4 vCPUs (Intel Xeon).", "r²SCAN+SOC single point with band energies (11 atoms, 108 k-points, with a search for the band edges over many further k-points): 6 s on 16 vCPUs (Intel Xeon).", "Together these used 3.5 vCPU-minutes."]}}